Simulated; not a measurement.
{"formula": "Pb", "space_group": "Fm-3m", "property": "the elastic constants, and the bulk, shear and Young's moduli", "method": {"name": "small strains, starting from the crystal as relaxed in optB88-vdW", "program": "VASP 6.6.1", "run_in": "optB88-vdW", "as_run": ["VASP strained the relaxed crystal, in optB88-vdW."], "in_general": "The cell is strained slightly along each independent direction, its atoms are relaxed, and the elastic constants are read from the stresses, in the ground state's own method and magnetic order. The moduli are Hill's means for a dense polycrystal at 0 K. They say how a perfect crystal gives at first, and nothing of when it yields or breaks. Our DFT code, VASP or ABINIT gives the forces and stresses, and our own scripts fit the constants to them. Outside our DFT code they also relax the atoms, and they correct VASP's stress for its cutoff."}, "notes": ["VASP strained the relaxed crystal, in optB88-vdW."], "values": {"bulk_modulus_in_GPa": 42, "shear_modulus_in_GPa": 11, "Young's_modulus_in_GPa": 31}, "structure": {"cell": {"a": 5.024}, "sites": [["Pb", "4a", 0, 0, 0]], "relaxed_in": "optB88-vdW", "starting_structure": "a measured one from the Crystallography Open Database"}, "notes_on_the_results": {"notes": ["Elastic constants in GPa (atoms relaxed under strains of about 2%): C₁₁ = 49.9, C₁₂ = 38.4, C₄₄ = 17.7.", "A polycrystal, by Hill's mean: bulk modulus 42.2 GPa, shear modulus 11.3 GPa, Young's modulus 31.1 GPa, Poisson's ratio 0.38."]}, "run_times": {"this_calculation": ["The learned potential PET-OMat, finite-difference Hessian to precondition DFT's relaxation, 2 runs (1 atom): 1 s each on 4 vCPUs (AMD EPYC).", "VASP, optB88-vdW relaxation in a fixed cell for the elastic constants, 2 runs (1 atom, 23×23×23 k-mesh, 1 step): 71 to 79 s each on 16 vCPUs.", "Together these used 40 vCPU-minutes."]}}